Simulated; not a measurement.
{"defect": "a dangling bond on In, backed by two P and one O", "passivant": "NH₂", "place": "0.4 Å into the InP from interface 1, the upper cation-terminated (001) face of InP under Al₂O₃", "stack": "Al₂O₃ on In-terminated InP(001)", "series": ["one dangling bond's passivants (at H114, a dangling bond on In, backed by two P and one O) in a stack of Al₂O₃ on In-terminated InP(001), by the passivant"], "model": "The clean cell has 262 atoms and is 11.8 × 11.8 Å in the plane. It repeats 19 Å of InP and 13 Å of amorphous Al₂O₃, with no vacuum. The cell is a periodic stack of 19 Å of InP(001), at its own r²SCAN lattice in the plane, and 13 Å of amorphous Al₂O₃, of about 3.2 g/cm³. The channel's two faces have 34 In–O and 2 In–H bonds. The film has just enough oxygen to close every shell. The learned potentials NEP89 and PET-MAD melted the film and cooled it over about 140 ps, with restraints that kept the faces' chosen bonds, the layers and a small dipole, and kept it from crystallising. It was chosen from several such quenches for a clean gap and a weak field in the channel, in r²SCAN, as Al₂O₃ on cation-terminated In₀.₅Ga₀.₅As(001), whose elements were then changed. r²SCAN made and undid 12 defects in it, to let it settle, and relaxed its atoms and its period. A real interface has many local structures, and this is only one model. The disorder of so small a cell leaves a built-in field of about 0.5 V/nm in the film, in HSE06, which shifts its levels with depth.", "method": "Plane-wave PAW DFT in our DFT code, with waves that fade out about a cutoff of 510 eV and end at 561, the one k-point (¼, ¼, ¼) and 0.01 eV of Gaussian smearing. The meta-GGA r²SCAN and the screened hybrid HSE06 each relaxed all the atoms, at a fixed lattice. The learned potential PET-MAD, which knows no charge, relaxed 9 starts of the bare defect and 64 with the passivant, and proposed their forms. Rough neutral single points, and then the relaxed states' orbitals, suggested which charges could be stable with the Fermi level between about -1.6 and 2.9 eV on HSE06's scale below. No charge past ±4 was tried, nor past ±2 in a cell that differs from the clean one only by an O atom or an added H. r²SCAN relaxed the likeliest forms, and any that were built by rule, with the charge +1, 0 or −1 when bare and 0 with the passivant. In each charge that the passivated one held, it also relaxed any new form among the lowest two that another learned potential found from those forms and 32 or more distortions. For the passivated defect that search had two rounds, whose starts and forms are counted together, repeats included. The second had more and other distortions, and handed up to twice as many forms to r²SCAN. HSE06 relaxed the lowest of them, and further starts. Each charge's lowest state was then solved again with a free spin and a search for lower electronic states. A charge counts only if it stays at the defect, and its periodic images are removed by this study's own solution of Komsa and Pasquarello's model for layered dielectrics. The single points are only of the charges that HSE06 holds. So small a cell can't show a shallow level. A layer's band edges are calculated apart, in the same functional on a k-mesh, and lined up by the potential at its inner atoms. They are the bulk material's, and lack a thin layer's confinement, though a monolayer's are those of the lone sheet. A crystal's have r²SCAN's shift from spin–orbit coupling, which nothing else has, and a glass's lie in the tails of its bands. No energy has vibrations or temperature.", "known_errors": "Against 10 measured activation energies of H₂'s reaction with dangling bonds and of the H's loss, with zero-point terms, HSE06 was 0.35 eV off on average (16% of their size). That missed our marks, but beat predicting no change between like cases. The others' mean misses were: HISS 0.36 eV (17%), r²SCAN 0.39 eV (18%). At the Si and Ge of a channel, its barriers counted from H₂ in the gas were on average 0.33 eV too low (21%), and its energies to free an H atom 0.48 eV too high (18%). Some of the measured barriers count from H₂ dissolved in the oxide, which could move that first error by 0.1 eV (6%) either way. Those are all in Si, SiGe, SiC or SiO₂, and no other material's, passivant's or step's energy was checked. r²SCAN's anharmonic X–H stretches were on average 2.6% from 12 measured ones, some of them on free surfaces. That failed our check, as it did no better between like cases than predicting no change. Against 10 measured levels of dangling bonds at Si and SiC under SiO₂, HSE06 was 0.58 eV off on average (28% of the gap). That failed our check, as it did no better between like cases than predicting no change. On Si its +1/0 levels were on average 0.31 eV too low (28%), and its 0/−1 levels 0.13 eV too high (12%). On SiC those of a C adatom over a second-layer C, which may not be the measured centre, were 2.01 eV too high (62%). Against 46 measured levels of main-group defects in bulk crystals, placed in the middle of such stacks' channels, HSE06 gave a value for 43, and was 0.13 eV off on average (7% of the gap). That missed our marks, but beat predicting no change between like cases. Against 24 measured levels of transition metals placed likewise, HSE06 was 0.18 eV off on average (13% of the gap). That passed our check. Against 9 measured levels in insulators, which are less surely assigned, HSE06 gave a value for 7, and was 0.54 eV off on average (8% of the insulator's calculated gap), mostly too low. That missed our marks, but beat predicting no change between like cases. Against 36 measured valence offsets at insulators, HSE06 was 0.73 eV off on average (36% of their size), mostly too low. That missed our marks, but beat predicting no change between like cases. HSE06's isotropic hyperfine couplings were a median of 22% from 9 measured ones. That missed our marks, but beat predicting no change between like cases. This stack's HSE06 barrier for electrons from the valence edge of InP into amorphous Al₂O₃, as a mean over its interfaces, is 0.16 eV (4%) over the median of 2 laboratories' measurements, which span 0.6 eV. A 4×4 k-mesh moved r²SCAN's formation energies of seven defects by up to 0.03 eV (about 1%) in a stack on Si that is 12 Å wide, and a Si vacancy's by 0.18 eV (about 5%) in one of 11 Å. The search for forms had one round unless the method says two, and it can miss a lower one, above all in a glass. After one round, a harder search put some charge over 0.1 eV lower in r²SCAN in 18 of 70 random defects, by 0.55 eV on average (19% of those formation energies) and up to 1.3. After two, a third round did so in 8 of 50 others, by 0.47 eV on average (23% of those formation energies) and up to 1.0. A state with fewer than two unpaired electrons had our DFT code's light search for lower electronic states, and its standard one lowered none of 180 such states. In 139 defects, VASP's r²SCAN levels on the same structures differed by 0.02 eV on average (0.8% of the first layer's HSE06 gap). In 73 cases drawn at random, a wider search from another seed found a passivated form over 0.1 eV lower in r²SCAN for 21, by up to 3.44 eV (74% of its binding energy). In 69 cases, VASP's r²SCAN binding energy on the same structures differed by 0.03 eV on average (0.5%).", "notes": ["The stack was built round an H atom at this site, so a larger passivant may have less room than one that was there as the insulator grew.", "In each charge the search preferred forms in which the passivant stays as a cap on that atom. One with other bonds can be lower.", "In HSE06 the passivant isn't only a cap, as it also bonds to other atoms: in charge 0, In99. Such a charge's energies aren't those of one bond.", "Bare: In HSE06's charge +1 the stack has rebonded well beyond the defect, and an atom over 5 Å away has moved by over 1 Å. Its energy and levels include that rearrangement.", "Bare: At a level outside the gap of InP, one of the two charges would in time give its carrier to those bands. It stays at the defect here, since this thin cell's gap is wider or its own atoms hold it.", "With the passivant: No other charge was run, as no form had an orbital at the defect that could take one in that range. This cell can't show a shallow level.", "With the passivant: The defect may have further levels in its own layer's wider gap, since a charge whose orbital lies in the bands of InP can't be kept on it here."], "conventions": "Edges, levels and orbitals count from each functional's own valence edge of InP, where that layer comes nearest to the bare defect. A built-in field makes that edge vary with depth, which moves any energy that changes the charge. A binding energy is what it takes to remove the passivant, and a reaction energy is negative where passivation gives energy off. An energy at an edge or at mid-gap has the Fermi level there in InP, and each defect in its lowest held charge. Atoms keep their numbers in the clean stack, added ones follow those, and z runs across the layers. Each near atom is at its periodic image nearest the defect, so a bond may cross the cell's edge. An IAO charge is an atom's charge in our DFT code's intrinsic atomic orbitals.", "band_edges_eV": {"HSE06": {"InP": {"valence": 0.0, "conduction": 1.32}, "amorphous Al₂O₃": {"valence": -1.72, "conduction": 3.72}}, "HISS": {"InP": {"valence": 0.0, "conduction": 1.7}, "amorphous Al₂O₃": {"valence": -2.18, "conduction": 4.32}}, "TASK": {"InP": {"valence": 0.0, "conduction": 1.78}, "amorphous Al₂O₃": {"valence": -1.25, "conduction": 4.87}}, "r²SCAN": {"InP": {"valence": 0.0, "conduction": 1.0}, "amorphous Al₂O₃": {"valence": -1.15, "conduction": 3.22}}, "G₀W₀ from HSE06, in the bulk crystal, on HSE06's scale, with no like correction to the defect's levels": {"known_error": "G₀W₀'s edges aren't shown to be better than the hybrids'. It has no vertex terms or vibrations, its gap of Si is 1.41 eV, or 26% over the 1.12 measured at room temperature, and a start from r²SCAN made seven crystals' gaps 6 to 15% narrower.", "InP": {"valence": -0.57, "conduction": 0.9}}}, "binding_energy_eV": {"against a free NH₂ radical": {"with both in charge 0": {"HSE06": 3.35, "HISS": 3.41, "r²SCAN": 3.45}, "at the valence edge": {"HSE06": 2.03, "HISS": 1.92, "r²SCAN": 2.46}, "at mid-gap": {"HSE06": 2.7, "HISS": 2.77, "r²SCAN": 2.96}, "at the conduction edge": {"HSE06": 3.35, "HISS": 3.41, "r²SCAN": 3.45}}}, "effect on the gap of InP": {"bare, it has a deep level in the gap; with the passivant, it is neutral across the gap": ["HSE06", "HISS", "r²SCAN"]}, "lowest_held_charges_as_the_Fermi_level_rises_through_that_gap": {"bare": {"HSE06": ["+1", "0"], "HISS": ["+1", "0"], "TASK": ["+1", "0", "−1"], "r²SCAN": ["+1", "0"]}, "passivated": {"HSE06": ["0"], "HISS": ["0"], "r²SCAN": ["0"]}}, "charge_transition_levels_eV": {"bare": {"0/−1": {"HSE06": 1.44, "HISS": 1.72, "TASK": 1.39, "r²SCAN": 1.17}}, "passivated": "No deep level was found."}, "agreement_of_the_functionals": {"spread_of_the_binding_energy_at_mid-gap": "0.26 eV, or 10% of HSE06's binding energy", "all_give_the_reaction_with_the_elements_one_sign": true, "all_give_one_effect_on_the_gap": true}, "bare_at_mid-gap_in_HSE06": [{"charge": "+1", "net_spin_moment_mu_B": 0, "atoms": [{"atom": "In102", "bonds_angstrom": {"O108": 2.072, "P94": 2.462, "P93": 2.551}, "bond_angles_degrees": [110.5, 121.4, 124.2], "iao_charge": 0.74, "iao_charge_in_the_clean_stack": 0.58}, {"atom": "P94", "bonds_angstrom": {"In102": 2.462, "In81": 2.561, "In86": 2.586}, "bond_angles_degrees": [90.2, 100.1, 109.5], "iao_charge": -0.36, "iao_charge_in_the_clean_stack": -0.35}, {"atom": "In97", "bonds_angstrom": {"O109": 2.044, "O107": 2.089, "O112": 2.211, "P91": 2.562}, "bond_angles_degrees": [81.3, 96.4, 103.8, 114.3, 116.6, 141.4], "iao_charge": 1.03, "iao_charge_in_the_clean_stack": 0.86}, {"atom": "In99", "bonds_angstrom": {"O105": 2.066, "O111": 2.146, "P89": 2.468, "P96": 2.773}, "bond_angles_degrees": [81.9, 103.3, 106.0, 113.2, 118.3, 134.4], "iao_charge": 0.9, "iao_charge_in_the_clean_stack": 1.0}, {"atom": "O184", "bonds_angstrom": {"Al202": 1.724, "Al143": 1.806, "Al207": 1.85}, "bond_angles_degrees": [88.0, 131.8, 132.0], "iao_charge": -0.91, "iao_charge_in_the_clean_stack": -0.9}, {"atom": "O112", "bonds_angstrom": {"Al180": 1.783, "In100": 2.121, "In97": 2.211}, "bond_angles_degrees": [105.9, 120.6, 126.3], "iao_charge": -0.86, "iao_charge_in_the_clean_stack": -0.88}, {"atom": "Al143", "bonds_angstrom": {"O105": 1.723, "O162": 1.746, "O238": 1.783, "O184": 1.806}, "bond_angles_degrees": [85.5, 94.9, 107.0, 110.3, 118.0, 131.8], "iao_charge": 1.31, "iao_charge_in_the_clean_stack": 1.32}], "new_bonds_angstrom": {"In97–O112": 2.21, "Al143–O184": 1.81}, "broken_bonds_angstrom": {"P94–In97": 3.37, "In99–O184": 3.08, "O112–Al143": 2.78}, "largest_move_of_a_host_atom_angstrom": {"within 5 Å": 0.6, "beyond": 1.04}, "localised_orbitals": [{"eV": 2.22, "spin": "both", "filling": 0.0, "share_on_the_near_atoms": 0.56, "largest_shares": {"In102": 0.24, "P93": 0.05, "In85": 0.04, "In86": 0.04}}], "included_correction_for_periodic_images_eV": 0.06}], "passivated_in_HSE06": [{"charge": "0", "net_spin_moment_mu_B": 0, "atoms": [{"atom": "N263", "bonds_angstrom": {"H265": 1.015, "H264": 1.017, "In102": 2.239, "In99": 2.287}, "bond_angles_degrees": [97.4, 105.3, 105.5, 106.0, 107.7, 132.2], "iao_charge": -0.8}, {"atom": "H264", "bonds_angstrom": {"N263": 1.017}, "iao_charge": 0.3}, {"atom": "H265", "bonds_angstrom": {"N263": 1.015}, "iao_charge": 0.29}, {"atom": "In102", "bonds_angstrom": {"O108": 2.184, "N263": 2.239, "P94": 2.494, "P93": 2.595}, "bond_angles_degrees": [90.5, 101.4, 108.3, 114.2, 121.7, 122.1], "iao_charge": 0.75, "iao_charge_in_the_clean_stack": 0.58}, {"atom": "P94", "bonds_angstrom": {"In102": 2.494, "In86": 2.53, "In81": 2.537}, "bond_angles_degrees": [98.8, 101.0, 104.2], "iao_charge": -0.4, "iao_charge_in_the_clean_stack": -0.35}, {"atom": "In97", "bonds_angstrom": {"O109": 2.05, "O107": 2.086, "O112": 2.202, "P91": 2.547}, "bond_angles_degrees": [81.6, 95.8, 104.1, 114.0, 119.4, 139.0], "iao_charge": 1.04, "iao_charge_in_the_clean_stack": 0.86}, {"atom": "In99", "bonds_angstrom": {"O105": 2.205, "O111": 2.245, "N263": 2.287, "P89": 2.513, "P96": 2.764}, "iao_charge": 0.9, "iao_charge_in_the_clean_stack": 1.0}, {"atom": "O184", "bonds_angstrom": {"Al202": 1.724, "Al143": 1.789, "Al207": 1.849}, "bond_angles_degrees": [88.2, 127.7, 135.7], "iao_charge": -0.91, "iao_charge_in_the_clean_stack": -0.9}], "new_bonds_angstrom": {"In97–O112": 2.2, "In99–N263": 2.29, "In102–N263": 2.24, "Al143–O184": 1.79, "N263–H264": 1.02, "N263–H265": 1.01}, "broken_bonds_angstrom": {"P94–In97": 3.48, "In99–O184": 3.1, "O112–Al143": 2.92}, "largest_move_of_a_host_atom_angstrom": {"within 5 Å": 0.93, "beyond": 1.08}, "included_correction_for_periodic_images_eV": -0.01, "near_atoms_angstrom": {"N263": [0.37, 0.33, -0.06], "H264": [-0.32, 1.04, 0.16], "H265": [0.71, 0.0, 0.84], "In102": [-0.76, -1.37, -0.95], "In99": [2.28, 1.42, -0.71], "O111": [2.94, 0.31, 1.13], "P93": [-2.3, 0.29, -2.22], "O182": [-1.08, -1.2, 2.83], "O231": [1.77, -1.83, 2.19], "O108": [-1.83, -2.82, 0.29], "Al147": [0.62, -1.05, 3.34], "P94": [0.86, -2.85, -2.14], "O155": [1.26, 0.61, 3.57], "Al145": [3.32, -1.4, 1.46], "Al241": [-1.66, -2.85, 2.11], "Al202": [2.67, 1.18, 2.62], "P96": [0.75, 3.16, -2.21], "O115": [-3.49, 1.47, 1.17], "O184": [2.11, 2.73, 2.1], "In103": [-3.39, 2.15, -0.85], "P89": [3.72, 0.2, -2.37], "O107": [3.75, -2.39, 0.07], "In81": [2.09, -1.29, -3.71], "O106": [-2.36, 3.79, -0.2], "O105": [3.42, 3.28, -0.41], "Al143": [2.98, 3.93, 1.11], "O109": [1.99, -4.48, 1.47], "Al207": [1.16, 4.12, 2.87], "In101": [-3.56, -3.93, -0.38], "In97": [3.25, -4.4, -0.15], "In86": [-0.75, -3.97, -3.75], "P91": [3.53, -5.52, -2.42], "O112": [4.88, -5.79, 0.37]}}], "hydrogen's_vibrations_in_r²SCAN": {"charge": "0", "stretches_with_only_that_bond's_atoms_moving_per_cm": [{"bond": "N263–H265", "length_angstrom": 1.016, "with_H": {"harmonic": 3499, "anharmonic_fundamental": 3356}, "with_D": {"harmonic": 2556, "anharmonic_fundamental": 2479}}]}, "higher_forms_with_the_passivant": {"charge 0": {"HSE06": [{"eV_higher": 0.18, "net_spin_moment_mu_B": 0, "new_bonds_angstrom": {"In99–N263": 2.4, "In102–N263": 2.2, "N263–H264": 1.02, "N263–H265": 1.02}}], "r²SCAN": [{"eV_higher": 0.16, "net_spin_moment_mu_B": 0, "new_bonds_angstrom": {"In99–N263": 2.4, "In102–N263": 2.21, "N263–H264": 1.02, "N263–H265": 1.02}}, {"eV_higher": 0.37, "net_spin_moment_mu_B": 0, "new_bonds_angstrom": {"In97–O112": 2.25, "In99–O137": 2.18, "In102–N263": 2.18, "Al143–O184": 1.81, "Al147–N263": 2.16, "N263–H264": 1.02, "N263–H265": 1.02}, "broken_bonds_angstrom": {"P94–In97": 3.24, "P96–In99": 3.73, "In99–O184": 3.25, "O112–Al143": 2.78}}, {"eV_higher": 0.46, "net_spin_moment_mu_B": 0, "new_bonds_angstrom": {"In99–O137": 2.2, "In102–N263": 2.17, "Al143–O184": 2.06, "Al147–N263": 2.16, "N263–H264": 1.02, "N263–H265": 1.02}, "broken_bonds_angstrom": {"P96–In99": 3.62, "In99–O184": 3.04}}]}}, "run_times": ["r²SCAN relaxation in our DFT code, 9 runs (261 to 262 atoms): 101 to 369 s each on 16 vCPUs (AMD EPYC).", "search of the defect's forms with the learned potential PET-MAD, 3 runs (261 to 264 atoms): 143 to 763 s each on 16 vCPUs (AMD EPYC).", "r²SCAN single point with a search for lower states in our DFT code, 4 runs (261 to 262 atoms): 168 to 604 s each on 16 vCPUs (AMD EPYC).", "r²SCAN rough single points on the proposed forms in our DFT code, 7 runs (261 to 264 atoms): 129 to 234 s each on 16 vCPUs (AMD EPYC, AMD EPYC 9755, Intel Xeon 6975P-C, Intel Xeon Platinum 8259CL).", "HSE06 relaxation in our DFT code (262 atoms): 233 s on 32 vCPUs (AMD EPYC).", "HSE06 single point with a search for lower states in our DFT code, 2 runs (261 to 262 atoms): 45 to 54 s each on one H200.", "HSE06 relaxation in our DFT code, 3 runs (261 atoms): 19 to 36 s each on one H200.", "HSE06 relaxation in our DFT code, 4 runs (261 to 264 atoms): 19 to 31 s each on one H100.", "HSE06 single point with a search for lower states in our DFT code, 3 runs (261 to 264 atoms): 47 to 91 s each on one H100.", "HISS single point with a search for lower states in our DFT code, 3 runs (261 to 262 atoms): 61 to 99 s each on one H200.", "HISS single point with a search for lower states in our DFT code, 2 runs (261 to 264 atoms): 73 to 84 s each on one H100.", "TASK single point with a search for lower states in our DFT code, 4 runs (261 to 262 atoms): 163 to 592 s each on 16 vCPUs (AMD EPYC).", "r²SCAN relaxation in our DFT code, 10 runs (262 to 264 atoms): 13 to 20 s each on one H100.", "relaxations with a learned potential, and not DFT, 2 runs (264 atoms): 11 to 16 s each on one shared H100.", "r²SCAN single point with a search for lower states in our DFT code (264 atoms): 16 s on one H100.", "r²SCAN displacements of hydrogen in our DFT code (264 atoms): 1,036 s on 16 vCPUs (Intel Xeon Platinum 8259CL)."]}